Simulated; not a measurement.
{"formula": "SrAg2MnV2O8", "space_group": "C2/c", "property": "magnetic ordering temperature, exchange couplings and magnons", "method": {"name": "r²SCAN+U (U = 1.7 eV on Mn and 1 eV on V) fit to collinear orders' energies, with a classical Monte Carlo", "program": "The DFT code and UppASD 6.0.2", "known_error": "On oxides and fluorides with a U it was mostly too low, and came within a quarter of the measured ordering temperature for 7 of 9 in our first test but only 1 of 11 in a second, where it gave 0.1 to 2 times the measured one, and it was far too high for a ferromagnetic iodide."}, "notes": ["These values belong to the calculated collinear order, which may well not be the real one, and another order would have others.", "The couplings are from the energies of collinear orders, with the relaxed crystal held. 14 runs were made, in cells of up to 56 atoms. The k-meshes have 15 to 30 points.", "The Curie–Weiss temperature is much rougher than an ordering temperature, and can have the wrong sign where couplings compete.", "A coupling's neighbours are the number of such pairs that an atom of its first site has, on average.", "With the same couplings, quantum spins S would have mean-field and Curie–Weiss temperatures (S + 1)/S times as large as these classical ones.", "With a U the couplings and magnons may still be too strong. Classical spins order too low, which can hide that in the temperature.", "The remaining notes are on the crystal's structure and ground state.", "In our tests on oxides, the gap in r²SCAN with a U missed measured ones by 0.5 eV on average, and was about as often too wide as too narrow.", "r²SCAN+U can choose the wrong magnetic order, or give one to a crystal that really has none."], "caution": "The crystal's structure or ground state is in some doubt; see the notes after the results.", "values": {"curie_temperature_K": 3.7, "mean_field_temperature_K": 6.1, "curie_weiss_temperature_K": 6.1, "model_keeps_the_order": true, "magnon_bandwidth_meV": 1.1, "spin_wave_stiffness_meV_Å2": 2.2, "exchange_stiffness_pJ_per_m": 0.02, "mean_spins_with_what_they_induce_μB": {"Mn": 5.0}, "chief_couplings": [{"pair": "Mn–Mn", "distance_Å": 5.61, "neighbours": 2, "J_meV": 0.06}, {"pair": "Mn–Mn", "distance_Å": 5.63, "neighbours": 4, "J_meV": 0.35}, {"pair": "Mn–Mn", "distance_Å": 6.89, "neighbours": 2, "J_meV": 0.01}, {"pair": "Mn–Mn", "distance_Å": 8.86, "neighbours": 4, "J_meV": 0.01}, {"pair": "Mn–Mn", "distance_Å": 8.89, "neighbours": 4, "J_meV": 0.0}]}, "structure": {"cell": {"a": 9.764, "b": 5.605, "c": 13.789, "beta": 90.55}, "sites": [["Ag", "8f", 0.1623, 0.4484, 0.0959], ["Sr", "4e", 0, 0.9169, 0.25], ["Mn", "4a", 0, 0, 0], ["V", "8f", 0.1735, 0.4607, 0.3696], ["O", "8f", 0.0724, 0.2088, 0.3812], ["O", "8f", 0.112, 0.308, 0.9401], ["O", "8f", 0.1589, 0.097, 0.5977], ["O", "8f", 0.1677, 0.4408, 0.7536]], "relaxed_in": "r²SCAN+U (U = 1.7 eV on Mn and 1 eV on V)", "starting_structure": "a measured one from the Crystallography Open Database"}, "ground_state": {"method": "r²SCAN+U", "program": "dft", "energy_above_hull_meV_per_atom": 23, "magnetic_order": "ferromagnetic", "kind_of_order_is_decided_in_this_method": false}, "notes_on_the_results": {"notes": ["They are fitted to E = −Σ J e·e over pairs of unit vectors, so a positive J favours parallel spins. There are 6 couplings, out to 8.9 Å, which take in those of longer bonds. The fit misses the energies by 0.00 meV per spin, where those energies span 1.4 meV per spin.", "All of one atom's couplings add up to: Mn +1.59 meV.", "In the model this order is stable against every small turn, so no spiral, canting or other order lies lower.", "The magnons are from linear spin-wave theory without anisotropy. Their stiffness is the geometric mean of three principal values that run from 0.52 to 6.8 meV Å².", "The remaining notes are on the crystal's structure and ground state.", "The magnetic order is undecided, since the lowest states are too close to rank with confidence."]}, "run_times": {"this_property": ["r²SCAN+U single point, 14 runs (spin-polarised): from 15 s (56 atoms, 15 k-points) to 80 s (56 atoms, 16 k-points) on 16 vCPUs, summing to 7.5 min.", "UppASD, classical Heisenberg Monte Carlo temperature scan with the model's ground state and spin waves (2 spins and 16 couplings per cell, supercells of some thousands of spins): 28 s on 16 vCPUs (AMD EPYC).", "Together these used 2.1 vCPU-hours."]}}